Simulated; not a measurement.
{"formula": "Tm3Mg2Al2", "space_group": "Cmmm", "property": "optical response and colour of a metal", "method": {"name": "r²SCAN", "program": "our DFT code", "known_error": "In our tests on 21 metals, its reflectance near 633 nm missed the measured one by 4 percentage points in the median, but by 19 to 28 in copper, TiN and AuAl₂, and in an earlier test by 38 in VN."}, "notes": ["The spectrum is that of independent particles, without local fields or spin–orbit coupling. The free electrons' damping isn't calculated, but taken as 0.1 eV. The transitions between bands are smeared by 0.1 eV, and their lifetimes, which would smooth peaks and dips, are left out.", "A reflectance is a flat surface's at normal incidence, and the colour is that of its mirror reflection in daylight. They and ε are means over polarisations. The film is free-standing and has that mean ε, and the sunlight is AM1.5G. The sphere is far smaller than the wavelength, and a value for a range is a mean over photon energy.", "The 4f electrons of Tm are held in the core, so every transition from or to them is missing.", "The lowest plasmon is taken as the first energy at which ε₁ rises through zero with an ε₂ under 2, or under 5 if that zero is sharp. The strongest peak of energy loss can lie far higher. Over 8 eV ε₁ often grazes zero, so the plasmon can be many eV wide, and another zero could have counted. Its energy hasn't been tested against measurement.", "The remaining notes are on the crystal's structure and ground state.", "Tm is calculated as trivalent, with its 4f electrons held in the core, so their moment and levels are left out. Its PAW file is pslibrary's, regenerated with an added f projector that was set by agreement with VASP."], "values": {"unscreened_plasma_energy_of_free_electrons_eV": 3.44, "least_unscreened_plasma_energy_over_polarisations_eV": 2.62, "polarisation_of_plasmon_and_onset": "along c", "lowest_plasmon_eV": 13.35, "interband_onset_eV": null, "reflectance_percent": {"450 nm": 54, "550 nm": 55, "633 nm": 55, "650 nm": 55}, "permittivity_at_633_nm": {"ε1": -3.0, "ε2": 17}, "interband_ε2": {"0.5 eV": 59, "0.75 eV": 37, "1 eV": 35, "1.25 eV": 31, "1.5 eV": 24, "2 eV": 17, "3 eV": 10, "5 eV": 6.5}, "plasmonic_quality_−ε1/ε2_at_633_nm": 0.17, "colour_CIELAB": {"L*": 79, "a*": -1, "b*": 1, "C*": 2}, "sunlight_absorbed_by_an_opaque_piece_percent": 40, "daylight_through_a_10_nm_film_percent": 27, "width_of_hyperbolic_range_eV": 0.0, "absorption_of_a_small_sphere_in_water_um2_per_um3": {"400 to 700 nm": 20, "700 to 1350 nm": 5.6}, "mean_interband_ε2_from_800_to_2500_nm": 35}, "structure": {"cell": {"a": 4.384, "b": 21.778, "c": 3.496}, "sites": [["Tm", "2a", 0, 0, 0], ["Tm", "4i", 0, 0.1634, 0], ["Mg", "4j", 0, 0.4187, 0.5], ["Al", "4j", 0, 0.2825, 0.5]], "relaxed_in": "r²SCAN", "starting_structure": "a calculated one from the Alexandria database"}, "ground_state": {"method": "r²SCAN", "program": "our DFT code", "energy_above_hull_meV_per_atom": 34, "magnetic_order_without_4f_moments": "none"}, "notes_on_the_results": {"notes": ["The free electrons' plasma energy is 3.44 eV (3.3 along a, 2.6 along b and 4.2 along c). The plasmon is given for light polarised along c, where the crystal conducts best. With the transitions between bands, the lowest plasmon lies at 13.35 eV, where that polarisation's ε₁ rises through zero and ε₂, with the free electrons' part, is 0.16.", "For light polarised along c, the ε₂ of the transitions between bands is already over 1 at 0.3 eV, the lowest energy that is looked at, so no onset is given. A clear window, in which it stays under 1 just above the plasmon, is looked for only where the plasmon lies under 5 eV.", "At 633 nm, depending on the polarisation, it reflects 55% along a, 52% along b and 58% along c, a contrast of 6 points.", "The absorption of a small sphere of it in water has no strong, clear peak between 0.5 and 5 eV, but rises to 83 μm² per μm³ by 5 eV. The sphere's plasmon needs ε₁ near −3.5 and a small ε₂.", "From 0.66 eV to 1.31 eV, ε₁ is negative for one polarisation and positive for another, and that is the widest of several such stretches. But to count as hyperbolic it has to be larger in size than ε₂ in both, and no such range is 0.05 eV wide. Within that stretch it comes nearest at 0.84 eV, where ε is 11 + 45i along a, −10 + 30i along b and −19 + 37i along c."]}, "run_times": {"this_property": ["Our DFT code, r²SCAN single point with independent-particle optics (7 atoms, 336 k-points, 62 empty bands): 20 min on 4 vCPUs (AMD EPYC)."]}}